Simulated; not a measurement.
{"formula": "Ba2Pd3In4Sn", "space_group": "P-4m2", "property": "Bader charges", "method": {"name": "r²SCAN, with Bader's analysis of the density", "program": "our DFT code", "known_error": "In our tests on over 100 crystals, our DFT code's and VASP's mean charges of an element differed by 0.01 e in the median, and by about 0.3 e at most, in perchlorates, where our DFT code's match a calculation with all the electrons."}, "notes": ["Sites are numbered by element in the order of the structure's list, and are given only where an element's atoms differ by 0.05 e or more.", "A Bader charge is not an oxidation state: in a salt it's usually smaller, and in an alloy it also counts how the atoms share the space.", "Our own script averages the atoms' charges, and gives any maximum of the density on a bond between two like atoms of a non-metal or metalloid to those atoms.", "Electrons between the atoms, as in an electride, count as an atom's unless the density has a maximum there.", "The values leave out spin–orbit coupling."], "values": {"mean_charges_e": {"Ba": 1.27, "Pd": -0.91, "In": 0.13, "Sn": -0.34}, "charges_of_unlike_sites_e": {"Pd1": -0.75, "Pd2": -0.99, "In1": 0.24, "In2": 0.23, "In3": 0.03}, "mean_basin_volumes_Å3": {"Ba": 27.4, "Pd": 26.2, "In": 24.0, "Sn": 28.7}}, "structure": {"cell": {"a": 4.754, "c": 11.419}, "sites": [["Ba", "2g", 0, 0.5, 0.2522], ["Pd", "1a", 0, 0, 0], ["Pd", "2g", 0, 0.5, 0.6205], ["In", "1c", 0.5, 0.5, 0.5], ["In", "1d", 0, 0, 0.5], ["In", "2g", 0, 0.5, 0.8577], ["Sn", "1b", 0.5, 0.5, 0]], "relaxed_in": "r²SCAN", "starting_structure": "a calculated one from the Alexandria database"}, "ground_state": {"method": "r²SCAN", "program": "our DFT code", "energy_above_hull_meV_per_atom": 61, "magnetic_order": "none"}, "run_times": {"this_property": ["Our DFT code, r²SCAN single point with Bader charges (10 atoms, 384 k-points): 42 s on 4 vCPUs (AMD EPYC)."]}}